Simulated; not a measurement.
{"property": "core-level binding energies and their shifts (XPS)", "surface": "amorphous InGaZnO₄ with 6.9 OH per nm²", "species": "What this step leaves on the surface.", "step": "First ligand exchange, on amorphous InGaZnO₄ with 6.9 OH per nm²: MoO₂Cl₂ binds at O–H and loses Cl as HCl", "equation": "O–H* + MoO₂Cl₂ → O–MoO₂Cl* + HCl", "notation": "A star marks what is bound to the surface.", "molecules": ["MoO₂Cl₂, dichlorodioxomolybdenum", "HCl, hydrogen chloride"], "structure_from": "r²SCAN+rVV10 in our DFT code relaxed it, after a search with a learned potential. In that functional the step's energy is -1.00 eV, where a negative one is downhill. That doesn't show that the step occurs, and the product may have lower forms.", "series": ["Core levels after a step on several surfaces: MoO₂Cl₂ binds at X–H and loses Cl as HCl, changing the surface"], "slab": "The slab was cut from a glass that the learned potential PET-MAD-S 1.6 quenched from the melt, and that r²SCAN+rVV10 relaxed to zero stress. Its lower part is held, and carries three split water molecules. That potential placed the water, and annealed the slab, and r²SCAN+rVV10 then chose among several forms. Here its cell has 57 O, 12 Zn, 12 In, 12 Ga, 13 H, Mo and Cl in all, on 1.16 nm², which makes 0.86 of the added species per nm². This is one patch of 1.2 nm² of one glass, whose sites differ from each other and from other patches'. The clean face is metastable, as a rearranged form of a slab of 105 atoms lies about 0.4 eV lower in r²SCAN+rVV10.", "definition": "A binding energy is the energy that takes one electron out of that atom's core shell, with the other electrons relaxed and the nuclei held, as in the main line of an X-ray photoelectron spectrum (XPS). It counts from the clean face's vacuum level, with the substrate's own lines held where they are on the clean face, as spectra are aligned in practice. A measured spectrum counts from the sample's Fermi level, and so lies several eV lower, so it's the distances between the lines here, the substrate's included, that compare with one. A shift is this line less the other, so that a positive one is a higher binding energy. Its initial-state part is the change in the depth of the shell's Kohn–Sham level without a hole, and its final-state part is the rest, which is negative where the hole is better screened. Satellites, multiplets and vibrations are left out.", "method": "Plane-wave PAW DFT in VASP 6.6.1, in r²SCAN, HSE06 and PBEsol, all on that one structure, with a cutoff of 450 eV, real-space projectors, Gaussian smearing of 0.05 eV, the Γ point, and the Coulomb kernel cut off across the vacuum. The PAW files are O, Zn, In_d, Ga_d, H, Mo_sv and Cl_GW. Each energy is the difference of two self-consistent total energies, with and without the hole (ΔSCF). The hole is spherical and has no spin, and the rest of the core is frozen. The runs have no spin. The electron leaves the slab. Our own classical correction turns the thin slab, with a hole in every cell, into a thick solid with one hole. It treats the hole as a charge in a layered dielectric (after Komsa and Pasquarello, Phys. Rev. Lett. 110, 095505, 2013), whose permittivity is the slab's own answer to a field in r²SCAN. With a hole the bands' fillings are held, with few or no empty bands, so VASP's warnings of too few bands and of their order are expected. The energy is minimised until a step gains under 3 meV, or for at most 16 steps (twice, if those still gain over 30), in PBEsol from the ground state's orbitals, and then in each other functional from the last one's. That aims at the state which grows out of the ground state, though where the hole pulls an empty level down, electrons can drift into it. Charges are Bader's, from critic2, and count the hole's own. They're only a rough guide to a shift, since a hole makes its atom's basin swell, and the border between two atoms of one element moves easily. So a species' gain of Bader electrons overstates what the hole draws from the slab, most of all where its atom is bonded to the surface. A bond here is a distance within about 0.4 Å of the sum of two covalent radii.", "scale": "", "known_errors": "Our lab check was on OH, water and small molecules on oxides, half of them on TiO₂. r²SCAN missed 14 measured shifts between two lines of one element in one sample by 0.30 eV on average, or 11% of their mean size (HSE06 by 0.31 eV and PBEsol by 0.29 eV), and by 1.1 at most, and had the right sign in 14 of the 14 of 0.2 eV or more. It missed 4 distances between lines of unlike elements by 0.34 eV on average, or 0.16% (HSE06 by 0.26 eV and PBEsol by 0.53 eV), and by 0.5 at most. That met our own marks. It had no case like this one, with such a species on this sort of substrate, so these values' errors may be larger. A transition metal's own line in a compound is less sure: r²SCAN missed 6 measured shifts of Ti, Cr, Fe and Co between gases by 0.45 eV on average, or 18% (HSE06 by 0.30 eV). The scale of Mo, Ga, In and Zn is set in a metallic crystal, and carries over to other materials less well. On such scales r²SCAN's binding energies of gases were off from measurements by -0.1 to +0.1 eV for Sn, -1.2 to -0.3 eV for Ti, -1.1 to -0.3 eV for Cr, +0.3 to +0.4 eV for Fe and +0.2 to +0.9 eV for Co (at most 0.3%), and no other element was tested. A distance between such a line and another element's has that error too, and shifts between like compounds should be surer. On the molecules by which we chose the PAW files, r²SCAN's shifts differed on average from those of all-electron PySCF, whose whole core relaxes, by 0.17 eV for Mo (3%; 4 molecules; 0.04 eV in the final-state part alone), 0.09 eV for Cl (3%; 7 molecules; 0.03 eV in the final-state part alone), 0.03 eV for O (2%; 8 molecules; 0.05 eV in the final-state part alone), 0.04 eV for Ga (2%; 4 molecules; 0.29 eV in the final-state part alone), 0.04 eV for In (2%; 3 molecules; 0.08 eV in the final-state part alone) and 0.14 eV for Zn (6%; 3 molecules; 0.29 eV in the final-state part alone). In tests on a few insulators and semiconductors, a line moved by 0.03 eV on average and 0.16 at most with the holes twice as far apart, at the same coverage (21 holes, in PBEsol); by 0.03 eV on average and 0.10 at most with a thicker slab (9 holes, in PBEsol); by 0.01 eV on average and 0.08 at most with a finer k-mesh (15 holes, in PBEsol); by 0.03 eV on average and 0.13 at most with a cutoff of 600 eV and exact projectors (9 holes, in r²SCAN). Between our thin slabs of one compound, the distance of the substrate's own lines from each other varies by up to about 0.4 eV (0.7 in SrTiO₃). No shift of a surface species from a free molecule was checked against measurements, and such a one also has the error of the face's vacuum level. The lines are for this coverage, and include the field of the species in the other cells. In three PBEsol tests outside metals, a quarter of the coverage moved a line by 0.14 to 0.37 eV, or 14 to 27% of the species' change to the vacuum level. A line also depends on its structure: bonds 0.02 Å shorter moved one molecule's Hf 4f by 0.22 eV.", "substrate": {"about": "Its own lines are of a hole on one atom near the clean slab's middle, which is only 5 Å under its outermost atoms, moved by their initial-state shifts to the mean of that element's atoms there.", "binding_energy_eV": {"In 3d5/2": {"r²SCAN": 448.97, "HSE06": 449.05, "PBEsol": 448.82}, "Ga 2p3/2": {"r²SCAN": 1121.72, "HSE06": 1121.84, "PBEsol": 1121.49}, "Zn 2p3/2": {"r²SCAN": 1025.85, "HSE06": 1025.97, "PBEsol": 1025.75}, "O 1s": {"r²SCAN": 534.55, "HSE06": 534.54, "PBEsol": 534.64}}, "standard_deviation_of_those_atoms'_levels_in_r²SCAN_eV": {"In": 0.35, "Ga": 0.36, "Zn": 0.21, "O": 0.43}, "electronic_permittivity_in_the_slab's_middle_in_r²SCAN": 4.0, "change_of_the_vacuum_level_from_the_clean_face's_in_r²SCAN_eV": 0.09}, "lines": [{"line": "Mo 3d5/2", "atom": "Mo1", "which_is": "Mo in ClMoO2, bonded to 2 O and Cl, and to 2 O of the surface", "atoms_like_it_with_itself": 1, "bond_lengths_ang": {"O": [1.7, 1.71], "Cl": [2.34], "surface O": [1.83, 2.39]}, "height_over_the_clean_face's_outermost_heavy_atom_ang": -0.1, "doubt": "Its energy was slow to settle, probably as electrons drifted into a level that the hole pulls down. So every functional's value may include some or all of that transfer, and a measured line may be split, or lie higher. The functionals differ by over 1 eV, which is far more than usual.", "binding_energy_eV": {"r²SCAN": 237.4, "HSE06": 238.32, "PBEsol": 236.88}, "shifts": [{"from": "free MoO2Cl2's Mo bonded to 2 O and 2 Cl", "eV": {"r²SCAN": -2.22, "HSE06": -1.95, "PBEsol": -2.27}, "initial-state_part_in_r²SCAN_eV": -0.59, "final-state_part_in_r²SCAN_eV": -1.63}], "in_r²SCAN": {"bader_charge_without_and_with_the_hole_e": [2.61, 2.29], "species'_gain_of_bader_electrons_with_the_hole": 0.63, "correction_for_the_hole's_images_already_included_eV": 2.7}}, {"line": "Cl 2p3/2", "atom": "Cl2", "which_is": "Cl in ClMoO2, bonded to Mo", "atoms_like_it_with_itself": 1, "bond_lengths_ang": {"Mo": [2.34]}, "hydrogen_bonds": ["accepted from O, 2.47 Å from the H"], "height_over_the_clean_face's_outermost_heavy_atom_ang": 1.3, "binding_energy_eV": {"r²SCAN": 204.33, "HSE06": 204.46, "PBEsol": 204.29}, "shifts": [{"from": "free MoO2Cl2's Cl bonded to Mo", "eV": {"r²SCAN": -2.22, "HSE06": -2.13, "PBEsol": -2.28}, "initial-state_part_in_r²SCAN_eV": -1.15, "final-state_part_in_r²SCAN_eV": -1.07}], "in_r²SCAN": {"bader_charge_without_and_with_the_hole_e": [-0.56, 0.1], "species'_gain_of_bader_electrons_with_the_hole": 0.24, "correction_for_the_hole's_images_already_included_eV": 2.98}}, {"line": "O 1s", "atom": "O3", "which_is": "O in ClMoO2, bonded to Mo", "atoms_like_it_with_itself": 2, "bond_lengths_ang": {"Mo": [1.71]}, "hydrogen_bonds": ["accepted from O, 1.78 Å from the H"], "height_over_the_clean_face's_outermost_heavy_atom_ang": 0.5, "doubt": "Its energy was slow to settle, probably as electrons drifted into a level that the hole pulls down. So every functional's value may include some or all of that transfer, and a measured line may be split, or lie higher. ", "binding_energy_eV": {"r²SCAN": 535.91, "HSE06": 536.05, "PBEsol": 535.91}, "shifts": [{"from": "the substrate's own line", "eV": {"r²SCAN": 1.36, "HSE06": 1.51, "PBEsol": 1.26}, "initial-state_part_in_r²SCAN_eV": 1.27, "final-state_part_in_r²SCAN_eV": 0.09}, {"from": "free MoO2Cl2's O bonded to Mo", "eV": {"r²SCAN": -2.48, "HSE06": -2.4, "PBEsol": -2.56}, "initial-state_part_in_r²SCAN_eV": -1.19, "final-state_part_in_r²SCAN_eV": -1.29}], "in_r²SCAN": {"bader_charge_without_and_with_the_hole_e": [-0.87, -0.57], "species'_gain_of_bader_electrons_with_the_hole": 0.36, "range_of_the_like_atoms'_initial-state_shifts_from_this_one_eV": [0.0, 0.31], "correction_for_the_hole's_images_already_included_eV": 2.84}}, {"line": "O 1s", "atom": "O4", "which_is": "surface O bonded to H and Ga, and to Mo of the species", "atoms_like_it_with_itself": 1, "bond_lengths_ang": {"H": [0.96], "Ga": [1.85], "species Mo": [2.39]}, "height_over_the_clean_face's_outermost_heavy_atom_ang": -0.4, "binding_energy_eV": {"r²SCAN": 537.14, "HSE06": 537.22, "PBEsol": 537.06}, "shifts": [{"from": "the substrate's own line", "eV": {"r²SCAN": 2.6, "HSE06": 2.68, "PBEsol": 2.41}, "initial-state_part_in_r²SCAN_eV": 1.23, "final-state_part_in_r²SCAN_eV": 1.37}], "in_r²SCAN": {"bader_charge_without_and_with_the_hole_e": [-1.29, null], "correction_for_the_hole's_images_already_included_eV": 2.77}}, {"line": "O 1s", "atom": "O5", "which_is": "surface O bonded to Ga, and to Mo of the species", "atoms_like_it_with_itself": 1, "bond_lengths_ang": {"Ga": [1.82], "species Mo": [1.83]}, "height_over_the_clean_face's_outermost_heavy_atom_ang": 0.0, "binding_energy_eV": {"r²SCAN": 536.26, "HSE06": 536.32, "PBEsol": 536.27}, "shifts": [{"from": "the substrate's own line", "eV": {"r²SCAN": 1.72, "HSE06": 1.78, "PBEsol": 1.62}, "initial-state_part_in_r²SCAN_eV": 1.37, "final-state_part_in_r²SCAN_eV": 0.35}], "in_r²SCAN": {"bader_charge_without_and_with_the_hole_e": [-1.1, -0.69], "correction_for_the_hole's_images_already_included_eV": 2.81}}], "agreement_of_the_functionals": {"shifts_whose_sign_they_agree_on": 6, "shifts_whose_sign_they_disagree_on": 0, "their_mean_span": "0.22 eV, or 10% of the shifts' mean size"}, "clean_face's_top_atoms'_binding_energies_in_r²SCAN_eV": ["O bonded to H, Ga and In, 2.7 Å deep: 535.99", "O bonded to H, Ga and In, 0.3 Å deep: 537.20", "O bonded to H and Ga, 0.0 Å deep: 536.09", "O bonded to H and Ga, 0.4 Å deep: 536.46", "O bonded to H and 2 Zn, 1.8 Å deep: 536.45", "O bonded to H, In and Zn, 0.5 Å deep: 535.83"], "structure": {"about": "In Å, with z along the outward normal. The atoms with lines are numbered, and the rest of the species and the slab's nearest atoms follow.", "cell_ang": [[10.829, 0.0, 0.0], [0.318, 10.751, 0.0], [0.0, 0.0, 23.0]], "atoms": ["Mo1 0.00 0.00 0.00", "Cl2 -1.33 1.36 1.36", "O3 -0.66 -1.47 0.57", "O4 0.86 2.20 -0.34", "O5 1.79 -0.34 0.10", "O -0.51 0.06 -1.62", "H 0.34 2.88 0.09", "H -1.42 -2.71 -0.47", "Ga 3.21 -0.13 -1.03", "Ga 1.72 2.63 -1.93", "H -2.22 2.12 -0.81", "Zn -1.24 2.01 -3.23", "O -1.64 -3.36 -1.16", "O 0.69 2.07 -3.34", "O -2.53 2.16 -1.73", "O 3.04 1.36 -2.09", "O -1.07 -1.98 -3.84", "O 3.81 -1.62 -1.89", "H -3.50 0.77 -2.21", "O 2.36 4.28 -2.28", "O 4.98 0.16 -0.51", "O -2.01 0.78 -4.54", "H 3.97 3.38 0.61", "Ga -0.59 -3.29 -2.69"]}, "run_times": ["the ground state of a slab in VASP, in PBEsol and then r²SCAN and then HSE06, with its answer to a field (108 atoms): 2,550 s on 16 vCPUs (AMD EPYC).", "a core hole of a slab in VASP, in PBEsol and then r²SCAN and then HSE06, 5 runs (108 atoms): 1,004 to 2,445 s each on 16 vCPUs (AMD EPYC, Intel Xeon)."]}